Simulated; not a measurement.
{"formula": "In6S7", "space_group": "P2_1/m", "property": "pair of antisites", "of": {"defect": "In and S on each other's sites", "charge": 0}, "method": {"name": "r²SCAN supercell, relaxed in a fixed cell", "program": "dft", "known_error": "It wasn't checked against measurement; in seven tests a larger cell changed it by up to 0.34 eV, and may change it by more where the two atoms aren't neighbours or leave their sites."}, "notes": ["Only the neutral defect was calculated, though in a crystal with a gap a charged one may cost less.", "An element's sites are numbered in the order in which the structure lists them."], "caution": "The crystal's structure or ground state is in some doubt; see the notes after the results.", "structure": {"cell": {"a": 9.168, "b": 3.906, "c": 17.39, "beta": 101.98}, "sites": [["In", "2e", 0.0239, 0.25, 0.1035], ["In", "2e", 0.0711, 0.25, 0.6238], ["In", "2e", 0.327, 0.25, 0.9689], ["In", "2e", 0.4719, 0.25, 0.7768], ["In", "2e", 0.6442, 0.25, 0.4531], ["In", "2e", 0.8172, 0.25, 0.6875], ["S", "2e", 0.1163, 0.25, 0.8485], ["S", "2e", 0.1671, 0.25, 0.4971], ["S", "2e", 0.2381, 0.25, 0.2286], ["S", "2e", 0.537, 0.25, 0.0894], ["S", "2e", 0.5583, 0.25, 0.5898], ["S", "2e", 0.7511, 0.25, 0.324], ["S", "2e", 0.8313, 0.25, 0.9675]], "relaxed_in": "r²SCAN", "starting_structure": "a measured one from the Crystallography Open Database"}, "values": {"energy_to_exchange_two_nearby_atoms_eV": null}, "ground_state": {"method": "r²SCAN", "program": "dft", "energy_above_hull_meV_per_atom": 23, "magnetic_order": "none"}, "notes_on_the_results": {"notes": ["Its energy isn't settled. Of the 48 atoms over 5.1 Å away, it moves 1 by more than the 0.5 Å that is allowed. The largest such move is In's 0.55 Å, so the supercell may be too small for it, or the crystal unstable. In a supercell of 78 atoms that repeats every 10.0 Å, the calculation gave 2.24 eV for the exchange of In6–S3 (2.55 Å). A lone swap's energy in this crystal may be very different, so nothing here counts as a value. A learned potential (PET-OMat) gave DFT its first guess.", "The remaining notes are on the crystal's structure and ground state.", "In r²SCAN, a gap as narrow as this crystal's is often half the real one, or less."]}, "run_times": {"this_property": ["The learned potential PET-OMat, relaxations of a supercell with an antisite pair, 2 runs (78 atoms): 1.9 min (4 defect positions) and 3.9 min (50 defect positions) on 16 vCPUs.", "r²SCAN relaxation in a fixed cell, 28 runs (78 atoms, 8 k-points): from 56 s (8 steps) to 3.4 min (19 steps) on 16 vCPUs (AMD EPYC), summing to 47 min.", "r²SCAN single point, 55 runs: from 18 s (26 atoms, 72 k-points) to 89 s (78 atoms, 24 k-points) on 16 vCPUs (AMD EPYC), summing to 64 min.", "r²SCAN single point (26 atoms, 24 k-points): 23 s on 4 vCPUs (AMD EPYC).", "Together these used 31 vCPU-hours.", "Its runs, timed or not, include those on the perfect crystal."]}}